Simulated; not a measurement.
{"formula": "Cs2SrP4O12", "space_group": "I-4", "property": "refractive index and optical absorption", "method": {"name": "r²SCAN by independent particles, moved to HSE06's gap, without excitons, local fields, phonons or spin–orbit coupling", "program": "dft", "known_error": "In our tests on 54 crystals with direct gaps over 1.2 eV, it missed the refractive index measured below the gap by 3% on average, while Abbe numbers were about a quarter too high, and absorption near the edge was often only half the measured."}, "notes": ["The onsets share the error of HSE06's gap. In our tests on 19 crystals other than halides to which it gave over 6 eV, HSE06 missed the measured gap, mostly an edge of absorption, by 0.65 eV on average, and was usually too narrow.", "The remaining notes are on the crystal's structure and ground state.", "The gap in r²SCAN is typically 20 to 30% too narrow, by our tests."], "values": {"refractive_index_at_long_wavelengths": 1.56, "electronic_permittivity": 2.43, "refractive_index_at_589_nm": 1.57, "refractive_index_at_589_nm_by_polarisation": {"across c": 1.56, "along c": 1.58}, "birefringence_at_long_wavelengths": 0.018, "birefringence_at_589_nm": 0.018, "abbe_number": 78, "onset_of_direct_absorption_at_1_per_μm_eV": 8.21, "onset_above_band_gap_eV": 0.74, "onset_of_direct_absorption_at_10_per_μm_eV": 9.09, "direct_absorption_at_589_nm_per_μm": 0, "efficiency_of_an_ideal_solar_cell_0.5_μm_thick_by_direct_absorption_percent": 0.0}, "structure": {"cell": {"a": 7.835, "c": 10.534}, "sites": [["Cs", "4e", 0, 0, 0.1741], ["Sr", "2c", 0, 0.5, 0.25], ["P", "8g", 0.1598, 0.2043, 0.5241], ["O", "8g", 0.0387, 0.8149, 0.5659], ["O", "8g", 0.1429, 0.6808, 0.0576], ["O", "8g", 0.1829, 0.7401, 0.3567]], "relaxed_in": "r²SCAN", "starting_structure": "a guess, made by putting other elements into another crystal's structure, and relaxing or resizing it with learned potentials"}, "ground_state": {"method": "r²SCAN", "program": "dft", "energy_above_hull_meV_per_atom": 0, "magnetic_order": "none"}, "notes_on_the_results": {"notes": ["Every transition is moved up by 1.04 eV, which makes the least direct gap 7.52 eV, as in HSE06. The band gap in HSE06 is 7.47 eV, and without phonons nothing is absorbed between the two.", "The transition across r²SCAN's least direct gap, at Γ, is forbidden or nearly so: its Kane energy 2|p|²/m is under 0.01 eV. The first transition at that point whose mean Kane energy is 1 eV or more lies 0.71 eV higher.", "Direct absorption that is under 1 per μm, but can still matter in a thick piece, begins at the least direct gap of 7.52 eV.", "The polarisations' onsets lie close together: their spread, from where one reaches 1 per μm to where all do, is 0.02 eV.", "Up to 15 eV, the mean ε₂, smoothed by 0.1 eV, has peaks of 3.0 at 10.9 eV and 3.3 at 14.6 eV."]}, "run_times": {"this_property": ["HSE06 single point with band energies (19 atoms, 16 k-points, bands at 2 k-points): 21 s on 16 vCPUs (AMD EPYC).", "r²SCAN single point with independent-particle optics (19 atoms, 4×4×4 k-mesh, 135 bands, k·p interpolation between the k-points): 2.5 min on 4 vCPUs (Intel Xeon).", "r²SCAN single point with independent-particle optics (19 atoms, 4×4×4 k-mesh, 1 k-point for the optics, 49 empty bands): 47 s on 4 vCPUs (Intel Xeon).", "Together these used 19 vCPU-minutes."]}}